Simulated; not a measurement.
{"step": "MoO(NH)(OH)Cl* → Mo(NH)(OH)Cl* + O*", "face": "β-Mo₂N(001)", "about": "Part of a network of reactions for the thermal atomic layer deposition of Mo2N on itself. The slab was cut from the crystal at rev-vdW-DF2's lattice (a = 4.244, c = 7.987 Å), and is 10.3 Å thick, with its lowest 67% of atoms held and Mo and N outermost. In rev-vdW-DF2 it had the lowest surface energy of 12 endings with the film's own formula, of 8 low-index faces that aren't polar, each in its smallest cell. In rev-vdW-DF2's tests of this slab with Cl, CO and an adatom, a finer k-mesh than the energies' moved an energy of adsorption by up to 0.03 eV (1.3%), a wider cell (where the site was the same) by 0.01 eV (0.4%), and more held layers by 0.01 eV (0.6%), where the percentages are of those energies' mean size. In rev-vdW-DF2 3.5% of the bulk crystal's phonon modes are imaginary, down to 125i cm⁻¹, so it may distort, though this slab didn't. By that functional's static energies this ending would take up more N wherever the film is stable, so a lone fragment here binds to a face that would probably be partly covered. Vibrations are taken on a rigid slab, so by the reduced mass the stretch of a bond to one of its N, other than H's, can be a quarter or more too low. The film is taken to be this form of the crystal, though it may grow in another, or be amorphous.", "method": "Plane-wave PAW DFT in our DFT code. rev-vdW-DF2 made the structures and vibrations, from starts that learned potentials proposed, and r²SCAN+rVV10, optB88-vdW and RPBE are single points on those structures. optB88-vdW is close kin to rev-vdW-DF2, so their agreement shows little, and RPBE has no dispersion, so it binds large fragments too weakly. A star marks what is adsorbed. Each fragment is alone in its cell on a clean face, where a film that grows is crowded and rough. Energies are electronic, with no zero-point energy unless they say so. The slab is Mo72N36, with its lowest 72 atoms held, in a cell of 1.08 nm² by 25 Å, with a dipole correction. Its k-mesh is 2×2 shifted for structures and 3×3 shifted for energies, which are extrapolated from a Gaussian smearing of 0.2 eV. Each energy had a search for lower electronic states. rev-vdW-DF2's also tested for a magnet, and the other methods have spin only where it found one. Wavenumbers are with the slab held still, so by the reduced mass the stretch of a bond to one of its atoms is too low, by up to about half where that atom is much the lighter. Reactants and products are each at their lowest found, and apart, from runs that aren't among those timed here. Atoms count as bonded within 1.22 times the sum of their covalent radii plus 0.1 Å, and hollows of different stacking aren't told apart.", "search": "The learned potential PET-MAD began 18 scans and 40 guesses with the bonds half made, and refined the lowest, which it also tried at 24 other places. Another learned potential climbed from 32 copies of the lowest tops. DFT tried 4 of the lowest paths, and a lower one may exist. Moves between sites and conformers are taken to be faster than the step. One calculator jumped between all these structures, which is the likely cause of any warning on its trajectory's energy.", "known_errors": ["Against 15 barriers of small molecules on Ru, Rh, Ir and NiAl, derived from measurements (three are those of functionals that match molecular beams, one of them RPBE), the mean absolute error was 0.41 eV (46% of the mean size) in rev-vdW-DF2, 0.50 (55%) in r²SCAN+rVV10, 0.35 (39%) in optB88-vdW and 0.16 (18%) in RPBE. On average rev-vdW-DF2 put the 7 from the gas 0.56 eV (77%) too low, the 5 splittings on the surface 0.29 eV (31%) too low and the 3 recombinations 0.28 eV (22%) too high. In rev-vdW-DF2, 29 differences between them of over 0.2 eV (0.87 on average) were 58% off, and 86% had the right sign. So rev-vdW-DF2 missed our pass mark (0.2 eV and 25%, with differences under 50% off and 85% right in sign). RPBE met it. Trends between faces are barely tested. No measured case had a halogen, a precursor or a large ligand, or was on Mo or a silicide.", "In all 26 whole reactions that were checked against tabulated enthalpies (of metal halides, carbonyls and RuO₄), all four methods put the way from the gaseous precursor to the film too far uphill, by a mean 1.6 to 1.9 eV a molecule (47% to 57% of the mean size). Their spread doesn't show this error, and how it's shared among the steps is unknown.", "A random 162 steps were searched again on PET-MAD alone, about three times as hard and from another seed. In rev-vdW-DF2 its top was over 0.1 eV lower (about 14% of a typical barrier) in 24, and that much higher in 11. Only 10 of the lower ones were converged saddles that lead to the products, and those were at most 0.5 eV lower.", "As a test of the program alone, VASP made r²SCAN+rVV10 single points on the same structures for 1099 steps of smaller fragments without spin. Its barriers differed from our DFT code's by a mean 0.004 eV (0.6% of their mean size), and by at most 0.03."], "outcome": "The top is a saddle that was converged on DFT's forces, with a negative curvature along its mode. DFT relaxations from its two sides gave the structures before and after it. Those could stop at 0.05 eV/Å, so either may be a shelf and no true minimum.", "top_above_the_reactants_eV": {"rev-vdW-DF2": 1.61, "r²SCAN+rVV10": 1.69, "optB88-vdW": 1.53, "RPBE": 1.3, "range": "0.39 eV, 25% of their mean size (0.16 eV without RPBE)"}, "reaction_energy_eV": {"rev-vdW-DF2": 0.95, "r²SCAN+rVV10": 1.0, "optB88-vdW": 0.94, "RPBE": 1.05, "range": "0.11 eV, 11% of their mean size (0.06 eV without RPBE)", "signs": "agree"}, "rates": {"about": "By transition-state theory, at kT/h over the highest in free energy of the top and the two sides, with no tunnelling, diffusion or count of equivalent paths. Where two fragments meet, a constant is per site, and is to be multiplied by both coverages. The adsorbate's atoms vibrate harmonically on a rigid slab, with imaginary modes and those under 50 cm⁻¹ raised to that, which understates the entropy of what is loosely bound.", "°C": [200, 300, 400], "forward": {"rev-vdW-DF2_zero_point_change_to_the_top_eV": -0.03, "rev-vdW-DF2_prefactor_over_the_top_at_300_°C_per_s": "4.5e+13", "log10_rate_constant_per_s": {"rev-vdW-DF2": [-3.2, -0.2, 1.9], "r²SCAN+rVV10": [-4.0, -0.9, 1.3], "optB88-vdW": [-2.4, 0.5, 2.5], "RPBE": [0.1, 2.5, 4.2], "range": [4.1, 3.4, 2.9], "range_without_RPBE": [1.6, 1.4, 1.2]}}, "backward": {"rev-vdW-DF2_zero_point_change_to_the_top_eV": 0.01, "rev-vdW-DF2_prefactor_over_the_top_at_300_°C_per_s": "6.8e+12", "log10_rate_constant_per_s": {"rev-vdW-DF2": [5.8, 7.0, 7.9], "r²SCAN+rVV10": [5.4, 6.7, 7.6], "optB88-vdW": [6.5, 7.6, 8.3], "RPBE": [10.1, 10.6, 10.9], "range": [4.7, 3.9, 3.3], "range_without_RPBE": [1.1, 0.9, 0.7]}}}, "in_rev-vdW-DF2": {"apart": {"MoO(NH)(OH)Cl*": "Mo to 4 Mo; Cl to 1 Mo; N to 1 Mo; O to 1 Mo (×2)", "Mo(NH)(OH)Cl*": "Mo to 4 Mo; Cl to 1 Mo; N to 1 Mo; O to 1 Mo", "O*": "O to 3 Mo"}, "along_the_path": {"before": {"eV_against_the_top_on_the_structures_mesh": -1.6, "parting_Mo1–O7_Å": 1.84, "bonded": "Mo to 4 Mo; Cl to 1 Mo; N to 1 Mo; O to 1 Mo (×2)"}, "top": {"eV_against_the_top_on_the_structures_mesh": 0.0, "parting_Mo1–O7_Å": 3.68, "bonded": "Mo to 4 Mo; N to 1 Mo; O to 1 Mo (×2)"}, "after": {"eV_against_the_top_on_the_structures_mesh": -0.3, "parting_Mo1–O7_Å": 4.22, "bonded": "Mo to 4 Mo; N to 1 Mo; O to 1 Mo; O to 2 Mo"}}, "at_the_top": {"bonds_to_the_slab_Å": {"Mo1–Mo(s)": [2.45, 2.81, 2.87, 3.26], "N3–Mo(s)": [2.04], "O5–Mo(s)": [2.09], "O7–Mo(s)": [1.76]}, "own_bonds_Å": {"Mo1–Cl2": 2.33, "Mo1–N3": 1.88, "N3–H4": 1.03, "Mo1–O5": 2.06, "O5–H6": 0.98}, "bader_charge_e": -1.59, "bader_charges_e": {"Mo1": 1.22, "Cl2": -0.58, "N3": -1.17, "H4": 0.38, "O5": -1.14, "H6": 0.56, "O7": -0.87}, "work_function_eV": {"clean": 4.15, "with_it": 4.81}, "d_band_centre_of_the_bonded_atoms_when_clean_eV": -0.3, "largest_move_of_a_slab_atom_Å": 0.28, "wavenumbers_cm-1": "80i 48 73 103 133 170 187 206 216 336 408 460 491 551 609 706 730 757 773 3379 3592", "structure_Å": "Mo1 0.00 0.00 1.71; Cl2 -1.37 -0.67 3.47; N3 1.65 -0.88 1.86; H4 2.38 -0.81 2.58; O5 -0.97 1.81 1.89; H6 -1.79 1.75 2.41; O7 2.74 2.43 1.40; Mo(s) -1.01 -1.10 -0.24; Mo(s) 1.96 1.89 -0.08; Mo(s) -0.98 1.82 -0.20; Mo(s) 1.90 -1.06 -0.17"}}, "doubts": ["Some of these results are doubtful; see the notes after them."], "notes_on_the_results": {"doubts": ["The top had the program's warning on its electronic state: density in vacuum."]}, "run_times": ["a search for a fragment's poses with the learned potential PET-MAD (115 atoms): 1,647 s on 16 vCPUs (Intel Xeon).", "a search for a step's saddles with the learned potential PET-MAD (115 atoms): 1,309 s on 16 vCPUs (AMD EPYC).", "rev-vdW-DF2 search for a saddle and its ends in our DFT code, with the learned potential PET-MAD choosing the steps, 2 runs (115 atoms): 1,154 to 1,459 s each on 16 vCPUs (AMD EPYC).", "rev-vdW-DF2 relaxation of a slab in our DFT code (108 atoms): 56 s on 16 vCPUs (AMD EPYC).", "rev-vdW-DF2 single point on a slab in our DFT code, with a search for lower electronic states, 3 runs (108 to 115 atoms): 35 to 1,150 s each on 16 vCPUs (AMD EPYC, Intel Xeon).", "r²SCAN+rVV10 single point on a slab in our DFT code, with a search for lower electronic states, 2 runs (108 to 115 atoms): 211 to 332 s each on 16 vCPUs (AMD EPYC, Intel Xeon).", "optB88-vdW single point on a slab in our DFT code, with a search for lower electronic states, 2 runs (108 to 115 atoms): 96 to 247 s each on 16 vCPUs (AMD EPYC, Intel Xeon).", "RPBE single point on a slab in our DFT code, with a search for lower electronic states, 2 runs (108 to 115 atoms): 74 to 180 s each on 16 vCPUs (AMD EPYC, Intel Xeon).", "searches for saddles and their ends with a learned potential, and not DFT (115 atoms): 26 s on one shared H100.", "rev-vdW-DF2 force constants of an adsorbate by finite differences in our DFT code, 2 runs (115 atoms): 638 to 1,239 s each on 16 vCPUs (Intel Xeon)."]}